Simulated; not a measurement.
{"formula": "LaMnO3", "space_group": "Pnma", "property": "magnetocrystalline anisotropy and orbital moments", "method": {"name": "r²SCAN with spin–orbit coupling, by second variation with a local stand-in for r²SCAN's exchange–correlation kernel in the spins' response", "program": "dft", "known_error": "On 20 ferromagnetic metals in our tests, given their measured structures and orders, it had the measured easy direction for 15 and the anisotropy constant within a factor of two for 10, but another order can reverse its sign."}, "notes": ["These values belong to the calculated collinear order, which may well not be the real one, and another order would have others.", "The finest k-mesh has 1,960 points, with 137 empty bands and a smearing of 0.1 eV.", "An element's sites are numbered as they come in the structure.", "The remaining notes are on the crystal's structure and ground state.", "r²SCAN+U can choose the wrong magnetic order, or give one to a crystal that really has none."], "caution": "The crystal's structure or ground state is in some doubt; see the notes after the results.", "structure": {"cell": {"a": 5.56, "b": 7.865, "c": 5.548}, "sites": [["La", "4c", 0.0297, 0.25, 0.4934], ["Mn", "4a", 0, 0, 0], ["O", "4c", 0.4876, 0.25, 0.5728], ["O", "8d", 0.2181, 0.5391, 0.722]], "relaxed_in": "r²SCAN+U (U = 1.7 eV on Mn)", "starting_structure": "a measured one from the Crystallography Open Database"}, "values": {"anisotropy_constant_MJ_per_m3": null}, "ground_state": {"method": "r²SCAN+U", "program": "dft", "energy_above_hull_meV_per_atom": 0, "magnetic_order": "ferromagnetic", "kind_of_order_is_decided_in_this_method": false}, "notes_on_the_results": {"notes": ["None of the figures below is given as a value, since it is an oxide or a halide that comes out as a metal, which is often false and then spoils the anisotropy.", "Spin–orbit coupling is added to the collinear state by second variation. In r²SCAN the spin moments within atomic spheres are Mn 3.40, O1 0.03, O2 0.03 μB. This calculation leaves out the U, so its moments and gap differ from the ground state's. The net spin moment gives μ₀M = 0.77 T.", "The easiest direction comes out as b. Spins along a cost 0.0042 meV per magnetic atom more, and along c, the hardest, 0.0310. The barrier between the first two is K = 0.0110 MJ/m³, to within about 0.0106 from the k-points and their smearing.", "Orbital moments within atomic spheres, in second variation, with the spins along b and then along a, and positive where parallel to the atom's spin: Mn −0.011 and −0.012 μB.", "The remaining notes are on the crystal's structure and ground state.", "A state with opposed spins, which keeps the starting structure's unequal bonds, lies a little higher, and the real crystal may be in it.", "The crystal comes out as a metal with its U, which suits insulators: a U favours moments, and an order of charges or orbitals that would open a gap can be missed."]}, "run_times": {"this_property": ["r²SCAN single point with force-theorem magnetic anisotropy, 2 runs (20 atoms, 245 k-points, spin-polarised): 63 s and 4.5 min (1,960-point k-mesh for the non-self-consistent bands) on 16 vCPUs (AMD EPYC).", "pymatgen, Ewald sums of magnetic dipoles: 1 s on 4 vCPUs (AMD EPYC).", "Together these used 89 vCPU-minutes."]}}